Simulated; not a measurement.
{"formula": "Ba4Sb2N", "space_group": "I4/mmm", "property": "orbital make-up of the electronic states", "method": {"name": "r²SCAN+rVV10, with Löwdin's projections of the states", "program": "our DFT code", "known_error": "In our tests on 61 crystals, our DFT code and VASP agreed within 0.05 eV on a centre and 1 point on a share nine times in ten, but another choice of orbitals often changes a share by 10 to 60% of itself, and typically moves a centre by 0.1 eV, or by 0.3 for an early metal's d and 0.7 for a metal's p."}, "notes": ["Our DFT code projects the states on free atoms' orbitals, made orthogonal by Löwdin's method, and our own script averages over energy, so counts and shares are approximate.", "A shell's centre is the mean energy of the middle 80% of its filled states, over all its element's atoms, and its marks are the means around their 10% and 90% points. Its count includes its share of the bonds, so a formally empty shell has one too.", "What a shell has below the lowest energy that is counted, as in the 2s bands of N, O and F, is left out, so its count can be short.", "Energies are from the Fermi level, and states are counted down to −12 eV, or −17 for Ba 5p and Sb 5s. A shell may have gaps between its marks, so its centre is a mean and needn't be a level. Weight in a distant band can pull a mark far out, and the centre too.", "Densities of states are of both spins, and are converged to about 5%, except beside narrow peaks and in dips. Those at the Fermi level are averaged over about 0.1 eV, so beside a steep edge they take in its tail.", "The rest of the states lies in shells that aren't named, such as most elements' outer s, or in no orbital, as between the atoms. Most metals' empty p shells aren't projected on, so their neighbours' counts and shares take in part of that weight.", "The empty d shell of Ba is projected on for the shares, and not for the counts.", "The d shell of Ba is wide enough to take in part of the neighbours' states, so its weight at the Fermi level can be too high.", "These states are calculated without spin–orbit coupling, which would split Ba 5p and Sb 5p.", "The remaining notes are on the crystal's structure and ground state.", "r²SCAN+rVV10 can give a metal moments that are too large, or that the real one lacks, and can choose the wrong order."], "caution": "The crystal's structure or ground state is in some doubt; see the notes after the results.", "values": {"filled_shells": {"Ba 5p": {"electrons_per_atom": 6.0, "centre_eV": -13.0, "lower_mark_eV": -13.5, "upper_mark_eV": -11.9}, "Sb 5s": {"electrons_per_atom": 1.8, "centre_eV": -7.55, "lower_mark_eV": -7.7, "upper_mark_eV": -7.5}, "Sb 5p": {"electrons_per_atom": 4.8, "centre_eV": -0.69, "lower_mark_eV": -1.4, "upper_mark_eV": -0.2}, "N 2p": {"electrons_per_atom": 4.5, "centre_eV": -1.43, "lower_mark_eV": -2.3, "upper_mark_eV": -0.6}}, "states_at_the_fermi_level_per_eV_per_atom": 0.45, "mean_states_per_eV_per_atom_in_ranges_from_the_fermi_level": {"−1.5 to 0 eV": 1.27, "−0.3 to 0 eV": 0.74, "0 to 0.3 eV": 0.24, "0 to 1.5 eV": 0.098}, "shares_at_the_fermi_level_percent": {"Sb 5p": 66, "Ba 5d": 14, "N 2p": 13, "the rest": 6}, "states_at_the_fermi_level_per_eV_per_atom_of_its_element": {"Ba 5d": 0.11, "Sb 5s": 0.003, "Sb 5p": 1.04, "N 2p": 0.42}}, "structure": {"cell": {"a": 5.267, "c": 18.321}, "sites": [["Ba", "4c", 0, 0.5, 0], ["Ba", "4e", 0, 0, 0.1694], ["Sb", "4e", 0, 0, 0.3621], ["N", "2a", 0, 0, 0]], "relaxed_in": "r²SCAN+rVV10", "starting_structure": "a calculated one from the Alexandria database"}, "ground_state": {"method": "r²SCAN+rVV10", "program": "our DFT code", "energy_above_hull_meV_per_atom": 85, "magnetic_order": "ferromagnetic", "kind_of_order_is_decided_in_this_method": false}, "notes_on_the_results": {"notes": ["Within 1.5 eV of the Fermi level the density of states, per eV and atom and averaged over about 0.1 eV, is highest (2.09) at −0.40 eV. It stays above half of that from −1.08 to −0.23 eV. Unaveraged, it is under 0.002, as in a gap or a very light band, from about +0.89 to +1.24 eV.", "The remaining notes are on the crystal's structure and ground state.", "The magnetic order is undecided, since the lowest states are too close to rank with confidence."]}, "run_times": {"this_property": ["Our DFT code, r²SCAN+rVV10 single point with density of states, 4 runs (7 atoms, 13×13×13 k-mesh for the density of states, spin-polarised): from 70 s to 1.7 min (both of those: 11×11×11 k-mesh) on 16 vCPUs, summing to 5.9 min.", "Of these, the runs added for the analysis of the shells (methods run: r²SCAN+rVV10) used 43 vCPU-minutes.", "Of these, the runs added for the analysis of the Fermi level (methods run: r²SCAN+rVV10) used 51 vCPU-minutes.", "A calculation may also rest on runs that weren't added for it."]}}